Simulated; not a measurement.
{"formula": "Ba2CuO3", "space_group": "Immm", "property": "shifts of the vibrations at Γ with pressure", "method": {"name": "harmonic modes at Γ, from force constants by displacements in r²SCAN, in cells with 2% less and more volume, with the shape and atoms relaxed, in the same magnetic order", "program": "The DFT code, with our own scripts for the modes and their slopes", "known_error": "We haven't tested a magnet's slopes against measurement, but in 14 insulators without moments, half of 62 measured slopes, all under 10 cm⁻¹ per GPa, were met within 0.4."}, "notes": ["A Grüneisen parameter is −d ln ν/d ln V, and a slope is that times the frequency over the bulk modulus, both at zero pressure and 0 K.", "In our tests, two codes' Grüneisen parameters differed by up to 0.15 for lines above 170 cm⁻¹, and mostly by up to 0.4 for those from 90 to 150, and none under 90 was compared. For a line near 90 cm⁻¹ that pressure softens fast, they were −5.9 and −4.4.", "Polar modes are taken at their transverse frequencies.", "The magnetic order lowers the symmetry, and so splits some lines. Their means are given.", "The remaining notes are on the crystal's structure and ground state.", "r²SCAN can choose the wrong magnetic order, or give one to a crystal that really has none."], "caution": "The crystal's structure or ground state is in some doubt; see the notes after the results.", "structure": {"cell": {"a": 3.802, "b": 4.105, "c": 13.09}, "sites": [["Ba", "4i", 0, 0, 0.3544], ["Cu", "2a", 0, 0, 0], ["O", "2d", 0.5, 0, 0.5], ["O", "4i", 0, 0, 0.1469]], "relaxed_in": "r²SCAN", "starting_structure": "a calculated one from the Materials Project"}, "values": {"highest_mode_slope_cm-1_per_GPa": 6.1, "highest_mode_gruneisen_parameter": 1.22, "least_gruneisen_parameter_of_modes_from_50_cm-1": 0.87, "modes": [{"frequency_cm-1": 90, "symmetry": "B3g", "allowed_in": "Raman", "gruneisen_parameter": 1.1, "slope_cm-1_per_GPa": 1.1, "kinetic_energy_and_motion": "Ba 99%"}, {"frequency_cm-1": 90, "symmetry": "B2g", "allowed_in": "Raman", "gruneisen_parameter": 1.3, "slope_cm-1_per_GPa": 1.2, "kinetic_energy_and_motion": "Ba 96%"}, {"frequency_cm-1": 136, "symmetry": "B3u", "allowed_in": "infrared", "gruneisen_parameter": 2.6, "slope_cm-1_per_GPa": 3.9, "kinetic_energy_and_motion": "Cu 48%, Ba 27%, O 25%"}, {"frequency_cm-1": 143, "symmetry": "B2u", "allowed_in": "infrared", "gruneisen_parameter": 1.7, "slope_cm-1_per_GPa": 2.7, "kinetic_energy_and_motion": "Cu 49%, Ba 28%, O 22%"}, {"frequency_cm-1": 151, "symmetry": "Ag", "allowed_in": "Raman", "gruneisen_parameter": 1.5, "slope_cm-1_per_GPa": 2.5, "kinetic_energy_and_motion": "Ba 100%"}, {"frequency_cm-1": 162, "symmetry": "B1u", "allowed_in": "infrared", "gruneisen_parameter": 2.1, "slope_cm-1_per_GPa": 3.8, "kinetic_energy_and_motion": "Cu 46%, Ba 29%, O 25%"}, {"frequency_cm-1": 164, "symmetry": "B2g", "allowed_in": "Raman", "gruneisen_parameter": 2.9, "slope_cm-1_per_GPa": 5.2, "kinetic_energy_and_motion": "O 96%"}, {"frequency_cm-1": 211, "symmetry": "B3u", "allowed_in": "infrared", "gruneisen_parameter": 1.58, "slope_cm-1_per_GPa": 3.6, "kinetic_energy_and_motion": "O 80%, Cu 20%"}, {"frequency_cm-1": 281, "symmetry": "B2u", "allowed_in": "infrared", "gruneisen_parameter": 2.61, "slope_cm-1_per_GPa": 8.0, "kinetic_energy_and_motion": "O 66%, Cu 34%; stretches Cu–O"}, {"frequency_cm-1": 281, "symmetry": "B3g", "allowed_in": "Raman", "gruneisen_parameter": 1.47, "slope_cm-1_per_GPa": 4.5, "kinetic_energy_and_motion": "O 99%"}, {"frequency_cm-1": 307, "symmetry": "B3u", "allowed_in": "infrared", "gruneisen_parameter": 1.2, "slope_cm-1_per_GPa": 4.0, "kinetic_energy_and_motion": "O 83%, Cu 16%"}, {"frequency_cm-1": 386, "symmetry": "B1u", "allowed_in": "infrared", "gruneisen_parameter": 0.98, "slope_cm-1_per_GPa": 4.1, "kinetic_energy_and_motion": "O 89%"}, {"frequency_cm-1": 388, "symmetry": "B2u", "allowed_in": "infrared", "gruneisen_parameter": 1.78, "slope_cm-1_per_GPa": 7.6, "kinetic_energy_and_motion": "O 99%; stretches Cu–O"}, {"frequency_cm-1": 450, "symmetry": "Ag", "allowed_in": "Raman", "gruneisen_parameter": 0.87, "slope_cm-1_per_GPa": 4.3, "kinetic_energy_and_motion": "O 100%; stretches Cu–O"}, {"frequency_cm-1": 453, "symmetry": "B1u", "allowed_in": "infrared", "gruneisen_parameter": 1.22, "slope_cm-1_per_GPa": 6.1, "kinetic_energy_and_motion": "O 73%, Cu 27%; stretches Cu–O"}], "bulk_modulus_GPa": 91, "percent_change_of_axes_for_1_percent_of_volume": {"a": 0.39, "b": 0.33, "c": 0.28}}, "ground_state": {"method": "r²SCAN", "program": "dft", "energy_above_hull_meV_per_atom": 0, "magnetic_order": "antiferromagnetic"}, "notes_on_the_results": {"notes": ["A separate calculation of its harmonic spectrum, by frozen waves, found no imaginary mode at its own wavevectors.", "The remaining notes are on the crystal's structure and ground state.", "Without a U, the gap in r²SCAN of a compound with moments on an open d shell can be several times too narrow."]}, "run_times": {"this_property": ["r²SCAN relaxation in a fixed cell, 7 runs (12 atoms, 200 k-points, spin-polarised): from 38 s (1 step) to 1.8 min (4 steps) on 16 vCPUs, summing to 7.7 min.", "r²SCAN finite-difference Γ-point phonons with their ground state, 3 runs (12 atoms, 108 k-points, spin-polarised): 7.9 to 11 min each on 16 vCPUs (AMD EPYC), summing to 29 min.", "Together these used 9.8 vCPU-hours."]}}